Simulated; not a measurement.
{"formula": "TaNi9Sb2", "space_group": "P4/mmm", "property": "magnetic ground state among collinear orders", "method": {"name": "r²SCAN", "program": "dft", "known_error": "On metals of V to Ni other than oxides and halides in our tests, it told rightly whether a magnet has a net moment or is an antiferromagnet in 82 of 96, made strong magnets' net moments 14% too large on average, and gave moments to 13 of 22 that have no magnetic order. Its competing phases and elements may have used any of our builds. Put on one zero, their energies agreed within 0.13 meV per atom in nine of ten, but about one magnetic run in fifty ended in another state."}, "notes": ["The moments are spins alone, and a site's is that within a sphere whose radius is about 0.4 of its atom's shortest bond.", "A label such as Ni2 counts that element's sites, in the structure's order.", "The values with spin–orbit coupling rest on a further run, with no atom moved and the spins started along c. All the others leave it out.", "Plain r²SCAN's moments in the antiferromagnetic metals that we tested were about right where the measured ones are large, but 1 to 2 μB too high where those are about 2 μB or less. Plain r²SCAN also gives moments, small or large, to many metals that have no magnetic order."], "caution": "Some of these results are doubtful; see the notes after them.", "structure": {"cell": {"a": 3.668, "c": 11.089}, "sites": [["Ta", "1a", 0, 0, 0], ["Ni", "1c", 0.5, 0.5, 0], ["Ni", "2e", 0, 0.5, 0.5], ["Ni", "2h", 0.5, 0.5, 0.3288], ["Ni", "4i", 0, 0.5, 0.1593], ["Sb", "2g", 0, 0, 0.333]], "relaxed_in": "r²SCAN", "starting_structure": "a calculated one from the Alexandria database"}, "values": {"magnetic_order": "antiferromagnetic", "kind_of_order_is_decided_in_this_method": false, "net_moment_μB_per_formula_unit": 0.0, "site_moments_μB": {"Ni2": [0.38, -0.38], "Ni3": [0.26, -0.26], "Ni4": [0.07, -0.07]}, "with_spin_orbit": {"sizes_of_spin_moments_μB": {"Ni": {"from": 0.0, "to": 0.36}}}, "without_it_on_the_same_k_points": {"sizes_of_spin_moments_μB": {"Ni": {"from": 0.0, "to": 0.37}}}, "list_of_orders": [{"order": "the ground state's order (spins opposed in all of the Ni3–Ni3 pairs at 7.29 Å and none at 7.34 Å)", "energy_meV_per_magnetic_atom": -1.6}, {"order": "parallel spins", "energy_meV_per_magnetic_atom": 0}, {"order": "no moments", "energy_meV_per_magnetic_atom": 7.2}]}, "ground_state": {"method": "r²SCAN", "program": "dft", "energy_above_hull_meV_per_atom": 30}, "notes_on_the_results": {"notes": ["By their coarse meshes of k-points, the list's energies can be several meV off.", "The magnetic order is undecided, since the lowest states are too close to rank with confidence. One of them has a net moment of 1.5 μB per formula unit, and the values are for another. Spins are parallel out to 6.88 Å, and opposed in all of the Ni3–Ni3 pairs at 7.29 Å and in none of the Ni2–Ni2 pairs at 7.34 Å. The spins form (001) layers 1.9 to 7.3 Å apart, three up and three down. DFT often gives a metal weak moments that the real one lacks, so this one's may not be real.", "This is the lowest state found from 14 collinear starts. The list's distances and energies, per magnetic atom, are from rougher runs with fewer k-points, on the structure relaxed from parallel spins. With the full k-points, and relaxed only where that promised a gain, this state lies 0.4 meV per magnetic atom below parallel spins. Relaxing this order promised next to no gain, so its structure is the one to which the parallel start relaxed. The atoms that count as magnetic here are 4/9 of the Ni."]}}